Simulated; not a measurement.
{"material": "Two layers of WSe₂, parallel, under a vertical pressure of 4 GPa", "series": ["Two layers of WSe₂, parallel: the vertical pressure changes"], "method": "Plane-wave PAW DFT in VASP, with static nuclei and a dipole correction, for a free-standing stack. It's relaxed in r²SCAN+rVV10 at 380 eV and 12×12 k-points, and again in each of rev-vdW-DF2, optB86b-vdW and LDA, on that method's own lattice. The lattice is the lone layer's. HSE06-D3(BJ) gives single points on the r²SCAN+rVV10 structures, at 350 eV and 9×9 k-points. Levels are generalised Kohn–Sham ones, on the mesh and the lines of symmetry, or for HSE06 on its mesh and at the main method's edges and valleys. Spin–orbit coupling is left out unless it's named, and starts with spin were tried in r²SCAN+rVV10. Each layer's type of structure is assumed, and it may never have been made in that form. The whole upper layer is shifted along the cell's long diagonal, and at each shift only its mean place in the plane is held. Each stacking keeps its symmetry, which in the hollows is threefold. Barriers and stresses are read from a Fourier series through those energies and slopes. The pressure is a constant force on the outermost atoms, whose work the energies include. Real bilayers switch by moving their walls, so the barrier gives no coercive field. The FFT grids are set by hand, so that compared runs share them, and VASP warns wherever one is under its accurate size.", "definitions": "In the eclipsed stacking the facing anions lie over each other, and the hollow ones are a third and two thirds of the cell's long diagonal from it. A stacking's letters are its planes' sites from the bottom, with capitals for the anions and a space between layers. Two layers are parallel if the sites run the same way from the first plane of each to its second. The binding energy is against the layers alone on the same lattice, per area of one interface, and a spacing is between the facing planes of atoms. The potential's step is the electrostatic potential in the vacuum above less that below, and so is positive where the dipole points up. An electron's vacuum level is that much higher below than above. The polarisation is the dipole per area, which is ε₀ times the step. The moved electrons are those that cross the middle of a gap as the layers are put together.", "known_errors": ["Against measurements, r²SCAN+rVV10's mean absolute error, as a share of their mean, is 16% for the steps of BN's and four dichalcogenides' parallel stacks of 2 to 6 layers (chiefly Wang et al., arXiv:2108.07659, and Cao et al., arXiv:2407.20303; 14 values, mostly too low; 18% in changes between like cases, with 13 of 16 the right way; mark met); 2.8% for a BN bilayer's steps up to 1.7 GPa (arXiv:2609.30491; 5 values, mostly too high; 13% in changes between like cases, with 10 of 10 the right way; mark met); 6% for the splittings at K between the layers of WSe₂ (2 values; 36% in changes between like cases, with 1 of 1 the right way; mark met); 7% for bilayers' shear modes (10 values, mostly too low; 29% in changes between like cases, with 4 of 4 the right way; mark met); 6% for their breathing modes (7 values, mostly too low; 48% in changes between like cases, with 5 of 5 the right way; mark met); 51% for a shear wall's width in WS₂ (Weston et al., arXiv:1911.12664, who don't define it; 1 value, too high; mark missed); 0.3% for hexagonal layers' lattice constants, against their bulk crystals' (11 values, mostly too high; 2.2% in changes between like cases, with 53 of 53 the right way; mark met); 1.6% for the distances between layers' middles, against their bulk crystals' (13 values, mostly too high; 3.4% in changes between like cases, with 67 of 67 the right way; mark met). The marks are our own, and were set beforehand.", "Barriers and binding energies weren't checked against measurements. In an early sample of these bilayers, the bridge's energy differs from the RPA's by 6% (40 cases, and 30% at worst) in r²SCAN+rVV10, and by 77% (40 cases, mostly above, and 124% at worst) in HSE06-D3(BJ). Neither the RPA nor HSE06-D3(BJ) has its own spacings, on which that energy depends steeply.", "The LDA has no long-range dispersion. Its binding energies in an early sample of bilayers differ from r²SCAN+rVV10's by 34% (144 cases, mostly below, and 50% at worst).", "In an early sample, Quantum ESPRESSO differs from VASP by 7% (47 cases, mostly below, and at worst −9.9 against +1.9 mV) in the step, and 11% (56 cases, mostly below, and 18% at worst) in the bridge's energy. Each such percentage is the sum of the differences' sizes over the sum of the values'. A later case can differ by more than the sample's worst.", "A Janus layer's own step differs between the codes through Quantum ESPRESSO's potentials, which were made for PBE. In one MoSSe layer its step is 11% under VASP's with PseudoDojo's and 5% over with SG15's, while harder potentials move VASP's by under 2%.", "Band edges and gaps weren't checked against measurements. These methods' gaps, HSE06's included, are usually under a free layer's quasiparticle gap."], "layers_from_the_bottom": [{"layer": "WSe₂", "structure": "trigonal prismatic (H)", "r²SCAN+rVV10": {"own_lattice_constant_A": 3.303, "strain_percent": 0.0, "size_of_its_own_step_V": 0.0}}], "symmetry": "The two hollow stackings are each other's mirror images, with the same energy and opposite dipoles. So only the first is listed, and the bridge and the eclipsed stacking have no vertical dipole.", "lattice_constant_A": {"r²SCAN+rVV10": 3.303, "rev-vdW-DF2": 3.299, "optB86b-vdW": 3.297, "LDA": 3.252}, "stackings": {"first hollow": {"sites": "AbA BcB", "spacing_A": {"r²SCAN+rVV10": 2.922, "rev-vdW-DF2": 2.845, "optB86b-vdW": 2.852, "LDA": 2.763}, "potential's_step_mV": {"r²SCAN+rVV10": -94.7, "rev-vdW-DF2": -99.0, "optB86b-vdW": -97.0, "LDA": -115.7, "HSE06-D3(BJ)": -92.4}, "upward_force_left_on_the_upper_layer_eV_per_A_per_cell": {"HSE06-D3(BJ)": -0.239}, "electrons_moved_up_1e12_per_cm2": {"r²SCAN+rVV10": [3.25]}, "rise_of_the_mean_potential_at_the_atoms_between_the_layers_mV": {"r²SCAN+rVV10": -91.9, "rev-vdW-DF2": -95.7, "rev-vdW-DF2 with spin–orbit coupling": -94.1, "optB86b-vdW": -93.5, "LDA": -110.9, "HSE06": -90.2}, "shear_mode_of_rigid_layers_per_cm": {"r²SCAN+rVV10": 22.0, "rev-vdW-DF2": 23.4, "optB86b-vdW": 23.3, "LDA": 25.4}, "breathing_mode_of_rigid_layers_per_cm": {"r²SCAN+rVV10": 39.9, "rev-vdW-DF2": 41.1, "optB86b-vdW": 40.8, "LDA": 42.4}, "gap_eV": {"r²SCAN+rVV10": 1.224, "rev-vdW-DF2": 1.093, "rev-vdW-DF2 with spin–orbit coupling": 0.943, "optB86b-vdW": 1.112, "LDA": 1.001, "HSE06": 1.578}, "valence_and_conduction_edges_against_the_vacuum_above_eV": {"r²SCAN+rVV10": [-5.021, -3.798], "rev-vdW-DF2": [-5.023, -3.931], "rev-vdW-DF2 with spin–orbit coupling": [-4.982, -4.04], "optB86b-vdW": [-4.983, -3.871], "LDA": [-4.979, -3.978], "HSE06": [-5.186, -3.607]}, "their_places": {"r²SCAN+rVV10": ["Γ, with 46% and 54% on the layers from the bottom", "K, with 100% and 0% on the layers from the bottom"], "rev-vdW-DF2 with spin–orbit coupling": ["Γ, with 46% and 54% on the layers from the bottom", "0.56 of the way from Γ to K, with 66% and 34% on the layers from the bottom"], "HSE06": ["Γ, with 46% and 54% on the layers from the bottom", "K, with 100% and 0% on the layers from the bottom"]}, "splitting_of_the_top_two_filled_levels_at_K_meV": {"r²SCAN+rVV10": 113.0, "rev-vdW-DF2": 120.0, "rev-vdW-DF2 with spin–orbit coupling": 122.0, "optB86b-vdW": 118.0, "LDA": 144.0, "HSE06": 112.0}}, "bridge": {"sites": "midway between the hollows", "energy_over_the_first_hollow_meV_per_cell": {"r²SCAN+rVV10": 37.66, "LDA": 47.13, "HSE06-D3(BJ)": 55.31}, "spacing_A": {"r²SCAN+rVV10": 3.014, "LDA": 2.876}, "upward_force_left_on_the_upper_layer_eV_per_A_per_cell": {"HSE06-D3(BJ)": -0.217}}, "eclipsed": {"sites": "AbA AbA", "energy_over_the_first_hollow_meV_per_cell": {"r²SCAN+rVV10": 201.11, "rev-vdW-DF2": 210.35, "optB86b-vdW": 207.09, "LDA": 218.64, "HSE06-D3(BJ)": 284.99}, "spacing_A": {"r²SCAN+rVV10": 3.471, "rev-vdW-DF2": 3.418, "optB86b-vdW": 3.421, "LDA": 3.39}, "upward_force_left_on_the_upper_layer_eV_per_A_per_cell": {"HSE06-D3(BJ)": -0.174}}}, "sliding_between_the_hollows": {"change_in_the_step_from_the_first_to_the_second_mV": {"r²SCAN+rVV10": 189.4, "rev-vdW-DF2": 197.9, "optB86b-vdW": 193.9, "LDA": 231.5, "HSE06-D3(BJ)": 184.8}, "half_the_change_in_polarisation_pC_per_m": {"r²SCAN+rVV10": 0.838, "rev-vdW-DF2": 0.876, "optB86b-vdW": 0.858, "LDA": 1.025, "HSE06-D3(BJ)": 0.818}, "methods_agree_on_that_change's_sign": "yes", "barrier_from_the_lower_hollow_meV_per_cell": {"r²SCAN+rVV10": 37.66, "LDA": 47.13}, "barrier_from_the_lower_hollow_meV_per_A2": {"r²SCAN+rVV10": 3.986, "LDA": 5.144}, "largest_shear_stress_out_of_the_lower_hollow_MPa": {"r²SCAN+rVV10": 1046.0, "rev-vdW-DF2": 1172.0, "optB86b-vdW": 1154.0, "LDA": 1381.0}}, "lone_wall_between_opposite_domains": {"model": "These are worked out from each method's sliding curve and the layer's stiffness, by the continuum Frenkel–Kontorova model of two flat sheets that share the strain, and not from a cell with a wall in it. A shear wall runs along the slip, and a tensile one across it. The width is the slip over its steepest gradient.", "layer's_C11_and_C12_N_per_m": {"r²SCAN+rVV10": [132.2, 25.9], "rev-vdW-DF2": [124.9, 22.6], "optB86b-vdW": [125.7, 22.8], "LDA": [133.7, 23.4]}, "shear_wall's_energy_eV_per_nm": {"r²SCAN+rVV10": 1.453, "rev-vdW-DF2": 1.508, "optB86b-vdW": 1.5, "LDA": 1.664}, "shear_wall's_width_nm": {"r²SCAN+rVV10": 2.75, "rev-vdW-DF2": 2.55, "optB86b-vdW": 2.58, "LDA": 2.43}, "tensile_wall's_energy_eV_per_nm": {"r²SCAN+rVV10": 2.292, "rev-vdW-DF2": 2.357, "optB86b-vdW": 2.344, "LDA": 2.592}, "tensile_wall's_width_nm": {"r²SCAN+rVV10": 4.34, "rev-vdW-DF2": 3.99, "optB86b-vdW": 4.03, "LDA": 3.78}}, "r²SCAN+rVV10_along_the_long_diagonal": {"shift_from_the_eclipsed_stacking_A": [0.0, 0.954, 1.907, 2.384, 2.861], "energy_meV_per_cell": [201.11, 119.19, 0.0, 21.03, 37.66], "spacing_A": [3.471, 3.234, 2.922, 2.973, 3.014], "potential's_step_mV": [0.0, -18.8, -94.7, -62.9, 0.0]}, "r²SCAN+rVV10_structure_in_the_first_hollow": {"cell_A": [[2.8606, -1.6516, 0.0], [2.8606, 1.6516, 0.0], [0.0, 0.0, 24.0]], "fractional_positions": {"Se": "0.0000 0.0000 0.3012; 0.0000 0.0000 0.4392; 0.3333 0.3333 0.5609; 0.3333 0.3333 0.6988", "W": "0.3333 0.3333 0.3701; 0.6667 0.6667 0.6299"}}, "run_times": ["r²SCAN+rVV10 relaxation in VASP, 5 runs (3 to 6 atoms): 39 to 344 s each on 8 vCPUs (AMD EPYC).", "r²SCAN+rVV10 relaxation in VASP, 6 runs (3 to 6 atoms): 107 to 899 s each on 16 vCPUs (AMD EPYC, Intel Xeon).", "r²SCAN+rVV10 single point and bands in VASP (6 atoms): 97 s on 16 vCPUs (AMD EPYC).", "r²SCAN+rVV10 single points in VASP (6 atoms): 554 s on 8 vCPUs (AMD EPYC).", "rev-vdW-DF2 relaxation in VASP, 9 runs (3 to 6 atoms): 21 to 395 s each on 8 vCPUs (AMD EPYC).", "rev-vdW-DF2 single point and bands in VASP (6 atoms): 100 s on 8 vCPUs (AMD EPYC).", "rev-vdW-DF2 single point and bands with spin–orbit coupling in VASP (6 atoms): 233 s on 16 vCPUs (AMD EPYC).", "rev-vdW-DF2 single points in VASP (6 atoms): 222 s on 8 vCPUs (AMD EPYC).", "optB86b-vdW relaxation in VASP, 9 runs (3 to 6 atoms): 24 to 350 s each on 8 vCPUs (AMD EPYC, Intel Xeon).", "optB86b-vdW single point and bands in VASP (6 atoms): 135 s on 8 vCPUs (AMD EPYC).", "optB86b-vdW single points in VASP (6 atoms): 237 s on 8 vCPUs (AMD EPYC).", "LDA relaxation in VASP, 9 runs (3 to 6 atoms): 11 to 499 s each on 8 vCPUs (AMD EPYC, Intel Xeon).", "LDA single point and bands in VASP (6 atoms): 57 s on 8 vCPUs (AMD EPYC).", "LDA single points in VASP (6 atoms): 237 s on 8 vCPUs (AMD EPYC).", "HSE06-D3(BJ) single point in VASP, 3 runs (6 atoms): 502 to 817 s each on 32 vCPUs (AMD EPYC).", "r²SCAN+rVV10 single points with spin in VASP (6 atoms): 414 s on 8 vCPUs (AMD EPYC).", "r²SCAN+rVV10 single points of the layers, together and alone, in VASP (6 atoms): 157 s on 8 vCPUs (AMD EPYC)."]}